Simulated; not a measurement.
{"formula": "Ta2MoO6", "space_group": "P-31m", "property": "band gap and magnetic moments under pressure", "method": {"name": "r²SCAN+U (U = 2.7 eV on Mo), from cells of slightly less and more volume with the shape and atoms relaxed, at 0 K", "program": "dft", "known_error": "In our tests of r²SCAN on nine mostly stiff crystals without moments, the gap's dE/d ln V was on average 1.0 eV from the measured one and its dE/dP 7 meV per GPa, though a soft crystal's error per GPa can be many times that, and those tests say nothing of a magnet's slopes."}, "notes": ["The slopes leave out spin–orbit coupling, which can change them.", "The remaining notes are on the crystal's structure and ground state.", "The gap in r²SCAN+U may be too narrow, but a U on Mo or W can also open a gap in a crystal that is really a metal.", "r²SCAN+U can choose the wrong magnetic order, or give one to a crystal that really has none."], "caution": "Some of these results are doubtful; see the notes after them.", "structure": {"cell": {"a": 5.174, "c": 4.626}, "sites": [["Ta", "2c", "1/3", "2/3", 0], ["Mo", "1b", 0, 0, 0.5], ["O", "6k", 0.3443, 0, 0.2362]], "relaxed_in": "r²SCAN+U (U = 2.7 eV on Mo)", "starting_structure": "a calculated one from the Alexandria database"}, "values": {"gap_slope_with_pressure_meV_per_GPa": -1.5, "gap_slope_with_log_volume_eV": 0.28, "least_direct_gap_slope_with_log_volume_eV": -0.25, "log_moment_slope_with_log_volume": 0.26, "hydrostatic_bulk_modulus_GPa": 182}, "ground_state": {"method": "r²SCAN+U", "program": "dft", "energy_above_hull_meV_per_atom": 143, "band_gap_eV": 0.25, "band_gap_with_spin_orbit_eV": 0.24, "magnetic_order": "antiferromagnetic"}, "notes_on_the_results": {"notes": ["With 1% less and more volume (steps of 0.01 in ln V), and the shape and atoms relaxed, in the same magnetic order, the pressure changes by +1.87 and −1.77 GPa, which is a bulk modulus of 182 GPa. Each 1% of volume changes a by 0.18% and c by 0.63%.", "The r²SCAN+U gap changes by −4 meV when squeezed and by +1 meV when stretched, so dE/d ln V is 0.28 eV and dE/dP is −1.5 meV per GPa. The two sides differ, so that slope is rough.", "The least direct gap changes by 0 meV when squeezed and by −4 meV when stretched, so its dE/d ln V is −0.25 eV and its dE/dP is 1.4 meV per GPa. The two sides differ, so that slope is rough.", "The integral of the spin density's size, which is 0.43 μB per atom, changes by −0.26% when squeezed and by +0.26% when stretched, so d ln m/d ln V is 0.26.", "A slope of under 1 eV in the volume is within the method's error, so even its sign is unsure.", "The remaining notes are on the crystal's structure and ground state.", "Another structure of this formula, one built by analogy with a form of CrTa₂O₆, in space group P4_2/mnm, lies 64 meV per atom below the crystal.", "The lowest calculated mixture of competing phases rests on the fitted energy of Mo, with which that metal's compounds are usually off by 0.1 eV for each of its atoms, and seldom by over 0.3. Alloys and other metal-rich compounds of Mo are left out in r²SCAN+U, and one of them might lower the mixture.", "In its magnetic order, a distortion strains the crystal by up to 1.6% and shifts atoms by up to 0.08 Å, which is averaged out in the structure that is given."]}, "run_times": {"this_property": ["r²SCAN+U relaxation in a fixed cell, 7 runs (18 atoms, 168 k-points, spin-polarised): from 14 s (1 step) to 39 s (6 steps) on 16 vCPUs (AMD EPYC), summing to 3.2 min.", "r²SCAN+U single point with band energies, 3 runs (18 atoms, 168 k-points, spin-polarised): from 24 s (bands at 191 k-points) to 32 s (bands at 204 k-points) on 16 vCPUs (AMD EPYC), summing to 81 s.", "Together these used 72 vCPU-minutes."]}}